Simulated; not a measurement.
{"film": "amorphous Si₂N₂O", "guest": "Cs", "method": "Plane-wave PAW DFT in our DFT code, at Γ, in fixed periodic cells with one added atom of the guest. Many starts were proposed by a learned potential, and r²SCAN found every structure here, with a cutoff of 330 eV, coarse grids and a held total spin. Energies are single points at those structures, with a free spin and the program's search for lower electronic states, in r²SCAN, r²SCAN+rVV10 and PBEsol at 570 eV, and in HSE06 and DD-PBE0 at 510 eV. (The cutoffs are smooth, and the program's warnings quote their upper ends, 10% higher.) Another method may prefer another site, spin or path than r²SCAN's. DD-PBE0 is PBE0 with 1/ε∞ of exact exchange, here 0.3. A full shell with a wide gap was tested for a magnetic state only in r²SCAN. There is no spin–orbit coupling, and no thermal or zero-point term. A cell's highest filled and lowest empty Kohn–Sham levels are given where they lie at the guest, shifted for its images, which can put them outside the gap.", "cells": "The film is modelled by 6 periodic cells, with no surface, which were chosen from 32 for a low energy, a wide gap and few dangling bonds. First the learned potential PET-MAD-S 1.6 quenched 1 from the melt at a median rate of about 60 K/ps, with springs to keep hot anions from pairing; learned NEP potentials quenched 5 from the melt at a median rate of about 4 K/ps and a chosen density, with springs against gas molecules, and the learned PET-MAD-S 1.6 annealed those. r²SCAN, in an earlier build of our DFT code, then aged each by keeping whichever of over 100 local disturbances lowered it, and r²SCAN+rVV10 relaxed it to zero stress. This record uses 3 of them.", "check_against_measurements": "We found no measured energy of solution or charge level to check these against. Ten ions' bonds in silica, two silicate glasses and As₂Se₃ were a mean of 3.7% from those in X-ray absorption, and mostly too long, which missed our mark of 3%. The measured ions have compensating charges nearby, which these lack, and six are in a glass of another composition.", "known_errors": "Cells scatter by a median 0.14 eV, and in 10 trials another seed's first search moved the stablest energy by a mean of 0.15 eV (each about 6% of a typical one), and at worst by 0.65 eV. In cells four times as large, 9 energies at charge +1 moved by a mean of 0.02 eV (about 1%), 16 at +2 by 0.10 eV (2%), and 10 at higher charges by 0.25 eV (5%), and at worst by 0.53 eV. About a tenth of charged sites have a potential that is centred away from the guest, and can be further off. VASP's r²SCAN, at the same structures, differed from 21 energies of solution by a mean of 0.04 eV (1.5%). A search twice as hard found a site over 0.1 eV lower for 16 of 81 charges, and ended that much higher for 3. Real films have rarer and deeper sites, and other defects, than a few small cells do, and their density may differ.", "film_alone": {"atoms_in_a_cell": {"N": 44, "O": 22, "Si": 44}, "density_g_per_cm3": 2.84, "r²SCAN_permittivity_at_Γ_as_a_median_of_three_cells": {"static": 6.3, "optical": 3.3}, "gap_at_Γ_eV": {"r²SCAN": 3.74, "r²SCAN+rVV10": 3.68, "PBEsol": 3.19, "HSE06": 4.68, "DD-PBE0": 5.89}, "flaws_summed_over_these_cells": {"O with 3 bonds": 1, "Si with 5 bonds": 1, "N with 4 bonds": 1, "N with 2 bonds": 1}}, "definitions": "An energy of solution is that of moving one atom from its own crystal (bcc Cs, relaxed in each semilocal method on a dense mesh), or from the vacuum, to the lowest site found in a cell. Any electrons go to or from the middle of that method's gap. A real contact sets another Fermi level, and each eV higher adds the charge × 1 eV, so a negative energy needn't mean that the metal dissolves. A charge is the whole cell's, and needn't be the guest's oxidation state. Its images are corrected by Kumagai and Oba's scheme. Charges from 0 to +1 were tried. A learned potential relaxed over 100 starts in a cell, in its voids and its bonds, and at each charge r²SCAN relaxed the lowest few and some others. The guest replaces no atom, so a slow reaction with the film could end lower. A charge has values only if r²SCAN leaves no loose electron, hole or spin in the film in at least half of the cells, though the film's own bonds may take up or give a pair of electrons. A level under 0 or over the gap lies in a band. Two of the film's atoms count as bonded up to 0.33 Å over their covalent radii's sum, unless both are Si, Ge, B or P and they share two or more N, O or C neighbours. A bond is listed as broken or made only if their distance also changes by over 0.5 Å, and a metal's contacts with metals, Si or Ge aren't listed.", "stablest_charge_at_mid-gap": {"r²SCAN": "+1", "r²SCAN+rVV10": "+1", "PBEsol": "+1", "HSE06": "+1", "DD-PBE0": "+1"}, "its_mean_energy_of_solution_eV": {"from_its_crystal": {"r²SCAN": -0.86, "r²SCAN+rVV10": -1.3, "PBEsol": -0.94}, "from_the_free_atom": {"r²SCAN": -1.53, "r²SCAN+rVV10": -2.07, "PBEsol": -1.71, "HSE06": -1.36, "DD-PBE0": -1.48}}, "references'_moments_μB": {"the_free_atom": 1.0}, "methods_agree_on": {"the_sign_from_its_crystal": true, "the_sign_from_the_free_atom": true}, "by_charge": {"+1": {"mean_from_its_crystal_eV": {"r²SCAN": -0.86, "r²SCAN+rVV10": -1.3, "PBEsol": -0.94}, "mean_from_the_free_atom_eV": {"r²SCAN": -1.53, "r²SCAN+rVV10": -2.07, "PBEsol": -1.71, "HSE06": -1.36, "DD-PBE0": -1.48}, "r²SCAN_lowest_sites": {"cell 1": {"from_its_crystal_eV": -1.32, "charge_correction_in_that_eV": 0.37, "film's_bonds_changed": "none", "neighbours_Å": "O 2.75, O 2.76, O 2.85, N 3.25, O 3.26, O 3.29, O 3.31, Si 3.32, N 3.34, N 3.50, N 3.53, N 3.56, N 3.57", "guest's_Bader_charge_e": 0.88, "cell's_moment_μB": 0, "atoms_within_3.6_Å_of_the_guest_xyz": "O -1.90 1.92 0.51; O 0.04 -1.71 -2.17; O -1.46 -2.02 1.39; N 3.04 0.61 -0.95; O 2.61 0.91 1.72; O 0.13 2.04 2.58; O -0.62 2.83 -1.60; Si 2.81 1.73 0.36; N 1.64 2.91 -0.16; Si -1.18 2.62 1.80; Si 1.34 -2.64 -1.81; N 1.25 -3.26 -0.23; N 3.07 -1.58 0.75; N -2.68 -2.06 -1.12; N 1.00 -2.19 2.64"}, "cell 2": {"from_its_crystal_eV": -1.04, "charge_correction_in_that_eV": 0.44, "film's_bonds_changed": {"broken": {"Si–O": 2}, "made": {"Si–O": 1}}, "neighbours_Å": "O 2.69, N 2.87, N 3.06, O 3.06, N 3.10, O 3.18, O 3.26, N 3.41, N 3.63, N 3.64", "guest's_Bader_charge_e": 0.86, "cell's_moment_μB": 0, "atoms_within_3.6_Å_of_the_guest_xyz": "O 0.73 -2.02 1.62; N -1.32 2.54 0.14; N 2.53 1.09 -1.32; O 0.83 0.24 -2.93; N -2.99 0.11 -0.77; O 2.06 2.19 1.03; O 0.65 -2.60 -1.86; Si -2.82 1.75 -0.36; N 3.17 -1.25 0.09; Si 2.40 -1.97 1.44; Si 3.13 -0.55 -1.44; Si 0.88 -1.43 -3.07"}, "cell 3": {"from_its_crystal_eV": -0.21, "charge_correction_in_that_eV": 0.37, "film's_bonds_changed": "none", "neighbours_Å": "N 2.79, N 2.90, O 2.96, O 2.98, O 3.08, N 3.21, N 3.31, N 3.42, N 3.55, N 3.65", "guest's_Bader_charge_e": 0.84, "cell's_moment_μB": 0, "atoms_within_3.6_Å_of_the_guest_xyz": "N -0.76 2.68 0.18; N -1.20 -2.60 0.46; O 2.70 -1.14 0.37; O 1.72 -1.70 -1.75; O -0.79 -1.94 -2.26; N 2.70 1.00 -1.41; Si -1.82 -2.47 -1.11; Si 2.24 -0.31 -2.42; N -0.23 -1.20 3.08; N -1.65 1.45 2.63; Si -1.25 -2.33 2.20; Si -0.84 2.77 1.94; Si -2.38 2.56 -0.55; N 2.12 0.35 2.83"}}}}, "charges_with_no_value": {"0": "In r²SCAN an electron lies in the film, away from the guest, in most or all of the cells."}, "doubts": ["Some of these results are doubtful; see the notes after them."], "notes_on_the_results": {"doubts": ["At charge +1 in cell 2, the guest binds to or undoes a flaw of the cell's own (O with 3 bonds), which may hold some of the charge, and may be rarer in a real film.", "At charge +1 in cell 2, the film ends 0.26 eV lower in r²SCAN once the guest is taken out again, and that gain isn't counted."]}, "run_times": ["the guest's starting places, by geometry alone, 3 runs: 24 to 36 s each on 4 vCPUs (Intel Xeon).", "relaxations with a learned potential, and not DFT, 12 runs (111 atoms): 6 to 36 s each on one shared H100.", "relaxations at each charge, in r²SCAN at the searches' cutoff, in our DFT code, 3 runs (111 atoms): 742 to 1,761 s each on 8 vCPUs (Intel Xeon).", "single points in r²SCAN, then r²SCAN+rVV10, then PBEsol, with the search for lower states, in our DFT code, 6 runs (110 to 111 atoms): 54 to 185 s each on 8 vCPUs (AMD EPYC, AMD EPYC 9755, Intel Xeon).", "single points in HSE06, then DD-PBE0, with the search for lower states, in our DFT code, 3 runs (110 atoms): 12 to 15 s each on one H200.", "single points in HSE06, then DD-PBE0, with the search for lower states, in our DFT code, 3 runs (111 atoms): 14 to 29 s each on one H100.", "relaxations of the film with the guest taken out, in r²SCAN at the searches' cutoff, in our DFT code, 3 runs (110 atoms): 41 to 81 s each on 4 vCPUs (AMD EPYC 9755, Intel Xeon).", "single points in r²SCAN, with the search for lower states, in our DFT code (110 atoms): 109 s on 8 vCPUs (Intel Xeon).", "the free atom in r²SCAN, in our DFT code (1 atoms): 30 s on 8 vCPUs (AMD EPYC).", "the free atom in r²SCAN+rVV10, in our DFT code (1 atoms): 37 s on 8 vCPUs (AMD EPYC).", "the free atom in PBEsol, in our DFT code (1 atoms): 22 s on 8 vCPUs (AMD EPYC).", "the free atom in HSE06, in our DFT code (1 atoms): 32 s on 8 vCPUs (AMD EPYC).", "the free atom in DD-PBE0, in our DFT code (1 atoms): 47 s on 8 vCPUs (AMD EPYC).", "the guest's own crystal, relaxed in r²SCAN, in our DFT code (1 atoms): 26 s on 8 vCPUs (AMD EPYC).", "the guest's own crystal, relaxed in r²SCAN+rVV10, in our DFT code (1 atoms): 19 s on 8 vCPUs (AMD EPYC).", "the guest's own crystal, relaxed in PBEsol, in our DFT code (1 atoms): 12 s on 8 vCPUs (AMD EPYC)."]}